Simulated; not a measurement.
{"formula": "CaF2", "space_group": "Fm-3m", "property": "a dopant's or impurity's charge states, levels and formation energy", "of": {"defect": "Cl on F's site"}, "series": ["Guests on F's site in CaF2 (Fm-3m)", "Cl on F's site in different crystals"], "results": {"r²SCAN": {"method": {"name": "r²SCAN supercell at one k-point, searched from several starting structures in PBEsol, corrected for its size, and set against HSE06's band edges, with the energies of the states that are stable or nearly so from a larger supercell of 117 atoms", "program": "VASP 6.6.1 for the supercells and the alignment of the band edges, and our DFT code for the host's permittivities, gap in HSE06 and competing phases, with our own scripts for the search, the relaxations and the size correction", "known_error": "As it's run here, against 16 measured levels of s and p elements on a site (12 in Si or Ge), this method was 0.09 eV off on average, or 7% of the gap (34% at worst), where guessing mid-gap is 31% off. That passed our mark. It gave no value for 2 more. The tests of the method as it's run here weren't blind: the calculation, and our rules for which values count, were refined after results on those cases had been seen, though nothing was fitted to them. Formation energies were checked only for 8 interstitial 3d metals in Si, and were 0.43 eV (16%) from measured ones on average, and mostly too low.", "formation_energies": "They are VASP's, all lowered by 0.17 eV, which is our DFT code's difference from it on single points at a charge of 0, each with its own elements. That is because VASP's PAW files here are lighter. At a charge of +4 the shifted energy still lies about 0.15 eV above our DFT code's."}, "values": {"host_band_gap_in_HSE06_eV": 9.44, "stable_charges": [4, 2, 1, 0], "further_charges_may_be_stable": true, "transition_levels": [{"charges": "+4/+2", "above_valence_band_eV": 0.42, "below_conduction_band_eV": 9.03}, {"charges": "+2/+1", "above_valence_band_eV": 1.53, "below_conduction_band_eV": 7.91}, {"charges": "+1/0", "above_valence_band_eV": 1.67, "below_conduction_band_eV": 7.78}], "formation_energy_with_fermi_level_at_valence_band_top_eV": {"+4": -2.58, "+3": -1.85, "+2": -1.75, "+1": -0.22, "0": 1.45}, "formation_energy_with_fermi_level_in_mid_gap_eV": 1.45, "growth_for_these_energies": {"favours_the_defect": "most", "chemical_potentials_from_elements_at_0_K_eV": {"Cl": -4.18, "F": -6.36}, "in_equilibrium_with": ["solid CaClF from the Materials Project"]}, "unpaired_electrons": {"+4": 0, "+2": 0, "+1": 1, "0": 0}, "capture_of_a_carrier": {"charge_before": 1, "captures": "electron", "zero_phonon_line_eV": 7.78, "relaxation_energy_eV": 2.0, "mean_phonon_energy_meV": 43, "huang_rhys_factor": 46.1, "classical_barrier_to_nonradiative_capture_eV": 4.19, "emission_peak_if_radiative_eV": 5.78, "emission_width_at_300_K_eV": 0.84}}, "bader_charges": {"method": "Bader's partition of r²SCAN's density in our DFT code, on VASP's structures and spins, in units of e. They are usually much smaller than formal charges.", "by_the_cell's_charge": {"+4": {"guest": 1.27, "atom_that_it_replaces": -0.85, "nearest_neighbours": [{"element": "F", "count": 4, "mean_charge": -0.54, "in_the_perfect_crystal": -0.85}]}, "+2": {"guest": 0.31, "atom_that_it_replaces": -0.85, "nearest_neighbours": [{"element": "F", "count": 2, "mean_charge": -0.58, "in_the_perfect_crystal": -0.85}]}, "+1": {"guest": -0.24, "atom_that_it_replaces": -0.85, "nearest_neighbours": [{"element": "Ca", "count": 4, "mean_charge": 1.67, "in_the_perfect_crystal": 1.69}, {"element": "F", "count": 6, "mean_charge": -0.8, "in_the_perfect_crystal": -0.85}]}, "0": {"guest": -0.74, "atom_that_it_replaces": -0.85, "nearest_neighbours": [{"element": "Ca", "count": 4, "mean_charge": 1.67, "in_the_perfect_crystal": 1.69}, {"element": "F", "count": 6, "mean_charge": -0.85, "in_the_perfect_crystal": -0.85}]}}}, "second_code": {"method": "Our DFT code repeated the stable states in r²SCAN as single points on VASP's structures and spins, with its own PAW files and its own energies of the elements. It then searched each for a lower electronic state, with the spin free and the atoms held. The structures, the band edges, any change in a larger supercell and any hydrogen-like estimate are taken from the first calculation, so those aren't checked.", "levels_above_valence_band": {"(+4/+2)": {"VASP_eV": 0.42, "dft_eV": 0.46, "difference_as_percent_of_the_gap": 0.5}, "(+2/+1)": {"VASP_eV": 1.53, "dft_eV": 1.62, "difference_as_percent_of_the_gap": 0.9}, "(+1/0)": {"VASP_eV": 1.67, "dft_eV": 1.64, "difference_as_percent_of_the_gap": -0.3}}, "formation_energy_from_the_elements_in_mid_gap": {"VASP_eV": 3.8, "dft_eV": 3.63, "difference_as_percent": -4.4}, "search_by_charge": {"+4": "It found no state more than 0.05 eV lower.", "+2": "It found no state more than 0.05 eV lower.", "+1": "It found no state more than 0.05 eV lower.", "0": "It found no state more than 0.05 eV lower."}}, "g0w0": {"method": "Our DFT code ran G₀W₀ from r²SCAN, without spin–orbit coupling, on the host's own cell, with a k-mesh of 4×4×4, and on the defect's closed shells, with the supercell's 60 sites and one k-point. A closed shell's quasiparticle gives the level with the atoms held, and our own code corrects that for the cell's size, taking its charge as a point. VASP's energy of the relaxation that follows is added where an electron leaves, and subtracted where one arrives. A level that takes several electrons at once is the mean of its steps. These levels weren't converged in the cell's size or checked against measurements, and a d or f level can depend strongly on the functional from which G₀W₀ starts.", "host's_gap_eV": 11.57, "levels": {"(+4/+2)": {"r²SCAN's_level_as_percent_of_HSE06's_gap": 4, "no_value_in_G₀W₀": "Some of the charge went to a band."}, "(+2/+1)": {"r²SCAN's_level_as_percent_of_HSE06's_gap": 16, "G₀W₀'s_level_above_its_valence_band_eV": 2.77, "as_percent_of_its_gap": 24, "steps": [{"from_charge": 2, "to_charge": 1, "G₀W₀'s_level_with_the_atoms_held_eV": 6.94, "r²SCAN's_relaxation_energy_eV": 4.07, "change_in_a_larger_supercell_eV": -0.1}]}, "(+1/0)": {"r²SCAN's_level_as_percent_of_HSE06's_gap": 18, "G₀W₀'s_level_above_its_valence_band_eV": 2.1, "as_percent_of_its_gap": 18, "steps": [{"from_charge": 0, "to_charge": 1, "G₀W₀'s_level_with_the_atoms_held_eV": 1.05, "r²SCAN's_relaxation_energy_eV": 1.04}]}}}}, "HSE06": {"method": {"name": "HSE06 supercell at one k-point, with the atoms relaxed from where r²SCAN left them after a search in PBEsol, and also from where the other hybrid did, and corrected for its size, with r²SCAN's changes of energy in a larger supercell of 117 atoms", "program": "Our DFT code, after the semilocal runs in VASP 6.6.1, with our own scripts for the search, the relaxations and the size correction", "known_error": "As it's run here, against 18 measured levels of s and p elements on a site (13 in Si or Ge), this method was 0.08 eV off on average, or 9% of the gap (36% at worst), and mostly too high, where guessing mid-gap is 32% off. That passed our mark. The tests of the method as it's run here weren't blind: the calculation, and our rules for which values count, were refined after results on those cases had been seen, though nothing was fitted to them."}, "values": {"host_band_gap_eV": 9.44, "stable_charges": [4, 2, 0], "further_charges_may_be_stable": true, "transition_levels": [{"charges": "+4/+2", "above_valence_band_eV": 0.47, "below_conduction_band_eV": 8.97}, {"charges": "+2/0", "above_valence_band_eV": 1.7, "below_conduction_band_eV": 7.75}]}}, "DD-RSH-CAM": {"method": {"name": "DD-RSH-CAM supercell at one k-point, with the atoms relaxed from where r²SCAN left them after a search in PBEsol, and also from where the other hybrid did, and corrected for its size, with r²SCAN's changes of energy in a larger supercell of 117 atoms", "program": "Our DFT code, after the semilocal runs in VASP 6.6.1, with our own scripts for the search, the relaxations and the size correction", "known_error": "As it's run here, against 16 measured levels of s and p elements on a site (13 in Si or Ge), this method was 0.10 eV off on average, or 10% of the gap (42% at worst), and mostly too high, where guessing mid-gap is 31% off. That passed our mark. It gave no value for 2 more. The tests of the method as it's run here weren't blind: the calculation, and our rules for which values count, were refined after results on those cases had been seen, though nothing was fitted to them."}, "values": {"host_band_gap_eV": 13.34, "stable_charges": [4, 2, 0], "further_charges_may_be_stable": true, "transition_levels": [{"charges": "+4/+2", "above_valence_band_eV": 3.05, "below_conduction_band_eV": 10.3}, {"charges": "+2/0", "above_valence_band_eV": 4.25, "below_conduction_band_eV": 9.09}]}}}, "agreement": "The functionals r²SCAN, HSE06 and DD-RSH-CAM agree that this defect can turn positive (a donor level), but not on its charges: in r²SCAN it is stable at a charge of +4, +2, +1 and 0; in HSE06 and DD-RSH-CAM at +4, +2 and 0. A level counts here however deep it is, and needn't dope the crystal. Further charges may be stable in each. Of the levels that can be compared, (+4/+2) differs most: r²SCAN, HSE06 and DD-RSH-CAM put it 4%, 5% and 23% of the way up their gaps, and differ by 19% of the gap. These results aren't independent: the hybrids start from r²SCAN's structures and spins, or from each other's, and try no other charge, and r²SCAN takes HSE06's band edges.", "formation_energy_from_the_elements_in_mid_gap": {"about": "The guest comes from its element at 0 K, and any atom that it replaces returns to its own, so no compound limits their chemical potentials. The Fermi level is in the middle of HSE06's gap, and each method has its own lowest charge there. The elements have r²SCAN's structures and magnetic orders in each method, but for weak moments and moves worth under 0.05 eV, and any change that r²SCAN found in a larger supercell is added in each. Unless it's noted otherwise, the r²SCAN and rev-vdW-DF2 values are VASP's, shifted by our DFT code's difference from it on single points in r²SCAN. The HSE06 value comes from the same code and supercells as its levels, with no dispersion forces. The rev-vdW-DF2 value comes from single points in VASP on r²SCAN's structures and spins, at each charge within 0.5 eV of the lowest in r²SCAN. HSE06's and rev-vdW-DF2's formation energies haven't been checked against measurements.", "r²SCAN": {"program": "VASP, shifted towards our DFT code", "charge": 0, "energy_eV": 3.63}, "HSE06": {"program": "our DFT code", "charge": 0, "energy_eV": 3.72, "by_charge_with_fermi_level_at_valence_band_top_eV": {"+4": -0.62, "+2": 0.32, "0": 3.72}}, "rev-vdW-DF2": {"program": "VASP, shifted towards our DFT code", "charge": 0, "energy_eV": 3.49}, "agreement": {"on_the_sign": "they agree", "spread_eV": 0.23, "spread_as_percent_of_the_mean_size": 6}}, "explaining_quantities": {"about": "These are for the first supercell, and the charges that came out stable, except those whose energy is only an estimate. Each functional relaxes from the last one's structure, and stops once it's predicted to gain under 8 meV more (16 in r²SCAN, after its first step), so distances may be a few hundredths of an Å off its own minimum, or still the last one's. One k-point can split bonds that should be equal, by as much as 6% for a soft centre in a narrow gap, and so a splitting of that size doesn't show a real distortion. A guest's move off its site may be false too. Orbitals are Kohn–Sham ones at the supercell's one k-point, which misses the band edges, and count from that functional's own valence-band top with no correction for the cell's charge, so they aren't transition levels. The nearest atoms needn't all be bonded.", "host_band_edges_on_r²SCAN's_structure_with_the_mean_potentials_aligned": {"r²SCAN": {"valence_band_top_eV": 0.0, "conduction_band_bottom_eV": 8.04}, "HSE06": {"valence_band_top_eV": -1.04, "conduction_band_bottom_eV": 8.41}}, "host_static_permittivity_in_r²SCAN_principal_values": [7.2, 7.2, 7.2], "r²SCAN": {"moments_and_shares": "within VASP's atomic spheres", "nearest_atoms_of_the_replaced_atom_Å": {"Ca": [2.35, 2.35, 2.35, 2.35], "F": [2.72, 2.72, 2.72, 2.72, 2.72, 2.72]}, "by_charge": {"+4": {"nearest_atoms_Å": {"F": [1.77, 1.79, 1.8, 1.88, 3.21, 3.28, 3.32, 3.34], "Ca": [3.16, 3.34]}, "guest_off_its_site_Å": 1.86, "largest_move_of_a_host_atom_Å": 2.52, "the_cell's_moment_μB": 0, "highest_filled_orbital": {"eV": -0.01, "percent_on_the_guest": 0}, "lowest_empty_orbital": {"eV": 3.43, "percent_on_the_guest": 52}}, "+2": {"nearest_atoms_Å": {"F": [1.86, 1.86, 2.74, 2.74, 2.76, 2.77], "Ca": [2.68, 2.7, 2.71, 2.72]}, "guest_off_its_site_Å": 0.04, "largest_move_of_a_host_atom_Å": 0.9, "the_cell's_moment_μB": 0, "highest_filled_orbital": {"eV": 0.09, "percent_on_the_guest": 24}, "lowest_empty_orbital": {"eV": 3.62, "percent_on_the_guest": 54}}, "+1": {"nearest_atoms_Å": {"F": [2.43, 2.43, 2.76, 2.77, 2.77, 2.8], "Ca": [2.63, 2.63, 2.63, 2.65]}, "guest_off_its_site_Å": 0.01, "largest_move_of_a_host_atom_Å": 0.3, "the_cell's_moment_μB": 1, "moment_on_the_guest_μB": 0.5, "highest_filled_orbital": {"eV": 0.18, "percent_on_the_guest": 30}, "lowest_empty_orbital": {"eV": 1.35, "percent_on_the_guest": 55}}, "0": {"no_atom_moved_in_this_functional": true, "nearest_atoms_Å": {"Ca": [2.57, 2.57, 2.57, 2.57], "F": [2.81, 2.81, 2.82, 2.82, 2.82, 2.82]}, "guest_off_its_site_Å": 0.0, "largest_move_of_a_host_atom_Å": 0.21, "the_cell's_moment_μB": 0, "highest_filled_orbital": {"eV": 0.76, "percent_on_the_guest": 55}, "lowest_empty_orbital": {"eV": 8.65, "percent_on_the_guest": 1}}}}, "HSE06": {"moments_and_shares": "Hirshfeld's and Voronoi's, in our DFT code", "nearest_atoms_of_the_replaced_atom_Å": {"Ca": [2.35, 2.35, 2.35, 2.35], "F": [2.72, 2.72, 2.72, 2.72, 2.72, 2.72]}, "by_charge": {"+4": {"nearest_atoms_Å": {"F": [1.68, 1.75, 1.76, 1.94, 3.23, 3.24, 3.33, 3.36], "Ca": [3.15, 3.32]}, "guest_off_its_site_Å": 1.81, "largest_move_of_a_host_atom_Å": 2.4, "the_cell's_moment_μB": 0, "highest_filled_orbital": {"eV": -0.01, "percent_on_the_guest": 0}, "lowest_empty_orbital": {"eV": 5.69, "percent_on_the_guest": 48}}, "+2": {"nearest_atoms_Å": {"F": [1.83, 1.83, 2.75, 2.76, 2.77, 2.78], "Ca": [2.68, 2.69, 2.71, 2.72]}, "guest_off_its_site_Å": 0.04, "largest_move_of_a_host_atom_Å": 0.93, "the_cell's_moment_μB": 0, "highest_filled_orbital": {"eV": 0.17, "percent_on_the_guest": 31}, "lowest_empty_orbital": {"eV": 5.73, "percent_on_the_guest": 49}}, "0": {"no_atom_moved_in_this_functional": true, "nearest_atoms_Å": {"Ca": [2.57, 2.57, 2.57, 2.57], "F": [2.81, 2.81, 2.82, 2.82, 2.82, 2.82]}, "guest_off_its_site_Å": 0.0, "largest_move_of_a_host_atom_Å": 0.21, "the_cell's_moment_μB": 0, "highest_filled_orbital": {"eV": 1.05, "percent_on_the_guest": 63}, "lowest_empty_orbital": {"eV": 10.07, "percent_on_the_guest": 1}}}}, "DD-RSH-CAM": {"moments_and_shares": "Hirshfeld's and Voronoi's, in our DFT code", "nearest_atoms_of_the_replaced_atom_Å": {"Ca": [2.35, 2.35, 2.35, 2.35], "F": [2.72, 2.72, 2.72, 2.72, 2.72, 2.72]}, "by_charge": {"+4": {"nearest_atoms_Å": {"F": [1.57, 1.69, 1.71, 2.11, 3.25, 3.27, 3.34, 3.36], "Ca": [3.15, 3.31]}, "guest_off_its_site_Å": 1.81, "largest_move_of_a_host_atom_Å": 2.3, "the_cell's_moment_μB": 0, "highest_filled_orbital": {"eV": 0.08, "percent_on_the_guest": 32}, "lowest_empty_orbital": {"eV": 10.44, "percent_on_the_guest": 51}}, "+2": {"nearest_atoms_Å": {"F": [1.78, 1.79, 2.76, 2.76, 2.77, 2.79], "Ca": [2.69, 2.7, 2.71, 2.73]}, "guest_off_its_site_Å": 0.04, "largest_move_of_a_host_atom_Å": 0.97, "the_cell's_moment_μB": 0, "highest_filled_orbital": {"eV": 0.65, "percent_on_the_guest": 49}, "lowest_empty_orbital": {"eV": 10.75, "percent_on_the_guest": 49}}, "0": {"nearest_atoms_Å": {"Ca": [2.59, 2.59, 2.59, 2.59], "F": [2.82, 2.82, 2.83, 2.83, 2.83, 2.83]}, "guest_off_its_site_Å": 0.0, "largest_move_of_a_host_atom_Å": 0.24, "the_cell's_moment_μB": 0, "highest_filled_orbital": {"eV": 1.93, "percent_on_the_guest": 75}, "lowest_empty_orbital": {"eV": 13.98, "percent_on_the_guest": 1}}}}}, "structure": {"host": {"relaxed_in": "r²SCAN", "relaxed_by": "our DFT code", "cell": {"a": 5.438}, "sites": [["Ca", "4a", 0, 0, 0], ["F", "8c", 0.25, 0.25, 0.25]], "starting_structure": "a measured one from the Crystallography Open Database"}, "defect_in_r²SCAN": {"supercell_vectors_Å": [[-2.719, 5.438, 8.157], [8.157, 5.438, 2.719], [-8.157, 5.438, -2.719]], "the_16_nearest_atoms_from_the_guest_by_charge_Å": {"+4": [["F", -0.12, -1.17, 1.33], ["F", -0.07, 1.34, 1.18], ["F", -0.12, -1.39, -1.14], ["F", -0.06, 1.18, -1.46], ["Ca", -1.7, -0.12, -2.66], ["F", 2.58, -1.39, -1.33], ["F", 2.63, 1.47, -1.29], ["F", 2.59, -1.39, 1.55], ["Ca", -1.69, 2.87, 0.08], ["F", -2.79, 1.33, -1.25], ["F", 2.62, 1.45, 1.54], ["F", -2.82, -1.41, -1.21], ["Ca", -1.7, -2.92, 0.16], ["Ca", -1.69, -0.01, 2.94], ["F", -2.81, 1.39, 1.49], ["F", -2.84, -1.36, 1.47]], "+2": [["F", 1.86, 0.01, 0.03], ["F", -1.86, 0.01, -0.03], ["Ca", -1.37, 1.65, 1.62], ["Ca", -1.36, -1.66, -1.63], ["Ca", 1.42, 1.64, -1.61], ["Ca", 1.42, -1.66, 1.63], ["F", 0.03, 0.0, 2.74], ["F", 0.04, 0.0, -2.74], ["F", 0.03, 2.76, 0.0], ["F", 0.04, -2.77, 0.0], ["F", -2.71, 0.05, 2.59], ["F", -2.68, -0.1, -2.66], ["F", -2.69, 2.66, 0.04], ["F", -2.7, -2.66, -0.06], ["F", 2.78, 0.05, -2.57], ["F", 2.75, -0.1, 2.65]], "+1": [["F", -2.43, 0.0, -0.01], ["F", 2.43, 0.01, 0.0], ["Ca", 1.45, -1.56, 1.54], ["Ca", -1.45, -1.56, -1.55], ["Ca", -1.44, 1.58, 1.54], ["Ca", 1.44, 1.58, -1.55], ["F", 0.0, 0.03, 2.76], ["F", 0.0, -2.77, 0.0], ["F", 0.0, 0.03, -2.77], ["F", 0.0, 2.8, 0.0], ["F", -2.75, 0.06, 2.68], ["F", 2.71, -0.05, 2.73], ["F", 2.75, 0.06, -2.69], ["F", -2.71, -0.05, -2.74], ["F", -2.72, 2.74, 0.04], ["F", 2.72, 2.74, -0.05]], "0": [["Ca", -1.48, 1.49, 1.48], ["Ca", 1.47, 1.49, -1.48], ["Ca", -1.48, -1.49, -1.47], ["Ca", 1.48, -1.49, 1.48], ["F", 0.0, -2.81, 0.0], ["F", 0.0, 2.81, 0.0], ["F", 2.82, -0.02, 0.0], ["F", 0.0, 0.01, 2.82], ["F", 0.0, 0.02, -2.82], ["F", -2.82, -0.02, 0.0], ["F", 2.72, 2.74, -0.03], ["F", -0.03, -2.74, -2.72], ["F", -2.73, 2.74, 0.03], ["F", 2.74, 0.03, -2.72], ["F", -2.72, -0.04, -2.74], ["F", 0.03, -2.74, 2.72]]}}}, "notes": {"on all the methods": ["Charges from +4 to −2 were calculated, in a supercell of 60 atoms whose images lie 10.2 Å apart. There, at one mean-value k-point, away from Γ, VASP relaxed 79 defect structures with PBEsol, and then, with r²SCAN, the best at each charge that the defect held. A relaxation stops, often at its first step in the second functional, once it is predicted to gain under 4 meV more in the first or 8 meV in the second (16 after its first step), and that gain is counted. One that runs out of steps may have up to 50 meV left. The size correction (after Kumagai and Oba) uses a static permittivity of 7.2. Of the structures in PBEsol, 44 began from random distortions, at charges of +4, +3, +2, +1 and 0. Where PBEsol left other forms near the best there, the lowest few were relaxed in r²SCAN too. Last, eleven in PBEsol began from the best structure of a nearby charge. That stage, with its finds carried to nearby charges, lowered the first supercell's own state by 1.24 eV at +4 and 0.24 eV at +3. Since the first supercell's size can decide between close structures, one more of them, at a charge of +2, was relaxed in r²SCAN in a larger one too. No clearly lower state came of that.", "No charge more positive than +4 was calculated, though it may reach one, so a level may be missing, and the formation energy too high.", "An electron that might trap itself beside it wasn't sought.", "Only the nearest neighbours are listed, so longer bonds may be left out.", "Every value leaves out spin–orbit coupling, which in r²SCAN hardly changes the host's gap.", "The host was relaxed with its symmetry kept. On a coarser k-mesh that both codes took, VASP's gap with the supercell's PAW files differs from our DFT code's in HSE06 by −0.006 eV (−0.1%), and in DD-RSH-CAM by −0.030 eV (−0.2%).", "DD-RSH-CAM's share of exact exchange comes from the electronic permittivity in r²SCAN, and wasn't made self-consistent. Fitted to the screening in the random-phase approximation on r²SCAN's bands, its inverse range is 1.51 Å⁻¹.", "The search can still miss a lower structure. In 91 settled defects of a random sample, twelve further random starting structures at each charge that they held lowered the least energy at some Fermi level by over 0.1 eV in 11, in r²SCAN's first supercell. The median of those falls was 0.4 eV (17% of the gap), and the largest 1.9 eV. Counting unstable charges too, 27 of 424 states fell by over 0.1 eV. This record's values include no such further random structures.", "At a charge of +3, the stage with random starts replaced the search's earlier state, for a gain of under 0.5 eV. That earlier state didn't go on to any larger supercell or hybrid, where it could be the lower. ", "To scale any error here, 0.1 eV is 1.1% of this crystal's gap in HSE06. The tests and other runs of ours that the methods' notes cite mostly used earlier builds of the programs."], "on r²SCAN": ["Aligned by the mean electrostatic potential, HSE06's valence-band top lies 1.04 eV below r²SCAN's, and its conduction-band bottom 0.37 eV above r²SCAN's, whose gap is 8.04 eV with the supercell's settings. Unless it is said below, a deep level stays put while those edges move, so its depth changes by that edge's shift.", "With r²SCAN, VASP also relaxed the states that are stable or nearly so in a larger supercell, of 117 atoms whose images lie 12.8 Å apart, and corrected them likewise. That changed their energies by +0.18 eV at +4, +0.14 eV at +3, +0.07 eV at +2, −0.03 eV at +1 and −0.03 eV at 0. The results include those changes, while the structures and the relaxation that follows a capture are the first cell's. Any other charge takes the change of the nearest one that was repeated. Counting from the valence-band top, the first cell alone gave (+4/+2) at 0.47 eV; (+2/+1) at 1.64 eV; (+1/0) at 1.67 eV. A still larger cell might move (+2/+1) by up to as much again, either way.", "The level (+4/+2) takes more than one electron at once (negative U), and there the charge +3 lies 0.32 eV higher.", "At a charge of 0, it has 4 Ca at 2.57 Å and 6 F at 2.82 Å, where F had 4 Ca at 2.35 Å and 6 F at 2.72 Å. At a charge of +1, with one unpaired electron and 56% of the atoms' spin on one Cl, it has 6 F at 2.43 to 2.80 Å and 4 Ca at 2.63 Å, where F had 4 Ca at 2.35 Å and 6 F at 2.72 Å. At a charge of +2, it has 6 F at 1.86 to 2.77 Å, where F had 4 Ca at 2.35 Å and 6 F at 2.72 Å (of which 4 Ca are now 2.68 to 2.72 Å away), and 2 F atoms have moved 0.8 to 0.9 Å towards the defect's site. At a charge of +4, it has 4 F at 1.77 to 1.88 Å, where F had 4 Ca at 2.35 Å and 6 F at 2.72 Å (of which 4 Ca are now 3.16 to 4.07 Å away and 3 F are now 3.28 to 4.21 Å away), and lies 1.9 Å off the site, and one F atom has moved 2.5 Å towards the defect's site.", "At a charge of +1 the defect can capture an electron from the conduction-band bottom, which frees 7.78 eV. The atoms then move, by 3.3 amu^½ Å in mass-weighted distance, and give 2.00 eV to phonons, so the emission peaks at 5.78 eV. Of that relaxation, 0.66 eV is the correction for the cell's size, mostly for the ions' polarisation beyond it. The motion and its forces are only those within the cell. By the forces that set off that motion, the phonons' mean energy is 43 meV, and so the Huang–Rhys factor is 46. That makes the band 0.69 eV wide at half its height in the cold, and 0.84 eV at 300 K. The two states' parabolas cross 4.2 eV up, which is the classical barrier to capture without light. Any error in HSE06's gap passes into these energies. Stiff modes rule the phonons' mean energy, so the Huang–Rhys factor is a lower bound. In our tests of an earlier version of this method in GaN, emission peaks were 0.15 to 0.9 eV too low, or 4 to 26% of its gap.", "Cl₂ and F₂ are taken as no richer than at 1000 K and 1 bar, and all else is at 0 K. With the Fermi level less than 0.88 eV above the valence-band top its energy is below zero, so it would form until it had pushed the Fermi level back.", "The size correction reaches 4.3 eV in the first supercell, so the energy at a charge of +4 and +3 is less sure. The level (+4/+2) lies inside r²SCAN's own valence band, and would leave the gap if it moved with that edge to HSE06's. By this method, the last hole at a charge of +4, +2 and +1 is bound hardly more deeply, if at all, than one that traps itself in the perfect crystal, which gains 1.76 eV with its self-interaction avoided. So it may belong or pass to the host, and those charges may not be stable. The charge +1 is stable by only 0.07 eV, which is within this method's error, so it may not be stable at all. HSE06 often makes so wide a gap too narrow, by a few tenths of an eV or, in the widest, by over 2 eV, so levels may lie further from one edge or both than is given, and one just inside the true gap may be missed. The edges' error also passes into the formation energies of charged states, and of those with a shallow or localised carrier.", "The chemical potentials rest on energies at 0 K in r²SCAN, by our DFT code, of the elements, the host and any competing phases, each relaxed within its symmetry and searched for lower magnetic states in small cells. Those phases were picked from lists of known and predicted crystals by earlier calculations and learned potentials' estimates, so one may have been missed. Unmeasured cells that seem to be only the host with a little of the guest weren't counted.", "The formation energy depends only on the difference between the two chemical potentials, and other pairs may give the same."], "on HSE06": ["Our DFT code then relaxed the perfect cell and six of the defect's structures in HSE06, on the same lattice. The perfect cell's atoms hardly moved. The valence-band top is the perfect cell's highest level, moved by HSE06's step from its k-point to the true top, and the gap of 9.4 eV is HSE06's by our DFT code.", "At each structure's end our DFT code searched for a lower electronic state, with the net spin free. The atoms were held in that search, so it can miss a state that is lower only once they have moved. For the states that count it found none more than 0.03 eV lower.", "At a charge of +4 the defect was also relaxed from the structure and spin that it has in DD-RSH-CAM, which gave the state that counts, whose gain on relaxing is from there.", "With r²SCAN, VASP also relaxed the states that are stable or nearly so in a larger supercell, of 117 atoms whose images lie 12.8 Å apart, and corrected them likewise. That changed their energies by +0.18 eV at +4, +0.14 eV at +3, +0.07 eV at +2, −0.03 eV at +1 and −0.03 eV at 0. HSE06 wasn't run in that cell, and its energies at those charges are given the same changes. A still larger cell might move a level by up to as much again, either way. Any other charge takes the change of the nearest one that was repeated.", "As the Fermi level rises through the gap, the defect's charge goes from +4 to +2, then 0. (+4/+2) lies 0.47 eV above the valence-band top and 8.97 eV below the conduction-band bottom. It takes more than one electron at once (negative U), and there the charge +3 lies 0.49 eV higher. (+2/0) lies 1.70 eV above the valence-band top and 7.75 eV below the conduction-band bottom. It takes more than one electron at once (negative U), and there the charge +1 lies 0.15 eV higher. No negative state was found to be stable in the gap.", "Counting from the valence-band top, the study from r²SCAN's energies, in the same gap, has (+4/+2) at 0.42 eV; (+2/+1) at 1.53 eV; (+1/0) at 1.67 eV.", "At a charge of 0, it has 4 Ca at 2.57 Å and 6 F at 2.82 Å, where F had 4 Ca at 2.35 Å and 6 F at 2.72 Å. At a charge of +2, it has 6 F at 1.83 to 2.78 Å, where F had 4 Ca at 2.35 Å and 6 F at 2.72 Å (of which 4 Ca are now 2.68 to 2.72 Å away), and 2 F atoms have moved 0.9 Å towards the defect's site. At a charge of +4, it has 4 F at 1.68 to 1.94 Å, where F had 4 Ca at 2.35 Å and 6 F at 2.72 Å (of which 4 Ca are now 3.15 to 4.00 Å away and 3 F are now 3.24 to 4.18 Å away), and lies 1.8 Å off the site, and one F atom has moved 2.4 Å towards the defect's site.", "The defect's own relaxation in HSE06 gained 0.21 eV at +4, 0.04 eV at +3, 0.03 eV at +2, 0.02 eV at +1 and 0.00 eV at 0.", "The following capture's numbers are only for information, and aren't settled, since one of its two states isn't counted as stable. At a charge of +2 the defect can capture an electron from the conduction-band bottom, which frees 7.60 eV. The atoms then move, by 4.4 amu^½ Å in mass-weighted distance, and give 4.23 eV to phonons, so the emission peaks at 3.37 eV. Of that relaxation, 0.62 eV is the correction for the cell's size, mostly for the ions' polarisation beyond it. The motion and its forces are only those within the cell. By the forces that set off that motion, the phonons' mean energy is 62 meV, and so the Huang–Rhys factor is 68. That makes the band 1.21 eV wide at half its height in the cold, and 1.32 eV at 300 K. The two states' parabolas cross 0.67 eV up, which is the classical barrier to capture without light. Any error in HSE06's gap passes into these energies. This capture is at the level (+2/+1), 1.85 eV above the valence-band top and 7.60 eV below the conduction-band bottom. That isn't among the levels above, since the state at a charge of +1 misses being stable by 0.15 eV where it comes nearest. In that state, with one unpaired electron and 58% of the atoms' spin on one Cl, it has 6 F at 2.41 to 2.79 Å and 4 Ca at 2.64 Å, where F had 4 Ca at 2.35 Å and 6 F at 2.72 Å.", "In the study in r²SCAN, the last hole at a charge of +4 and +2 is bound hardly more deeply, if at all, than one that traps itself in the perfect crystal, which gains 1.76 eV with its self-interaction avoided. So it may belong or pass to the host, and those charges may not be stable. HSE06 often makes so wide a gap too narrow, by a few tenths of an eV or, in the widest, by over 2 eV, so levels may lie further from one edge or both than is given, and one just inside the true gap may be missed."], "on DD-RSH-CAM": ["Our DFT code then relaxed the perfect cell and six of the defect's structures in DD-RSH-CAM, on the same lattice. The perfect cell's atoms hardly moved. The valence-band top is the perfect cell's highest level, moved by DD-RSH-CAM's step from its k-point to the true top, and the gap of 13.3 eV is DD-RSH-CAM's by our DFT code. DD-RSH-CAM's share of exact exchange falls from 100% at short range to 46% at long range, which is the inverse of the crystal's electronic permittivity, and is half way between at 0.3 Å.", "At each structure's end our DFT code searched for a lower electronic state, with the net spin free. The atoms were held in that search, so it can miss a state that is lower only once they have moved. For the states that count it found none more than 0.03 eV lower.", "At a charge of +4 the defect was also relaxed from the structure and spin that it has in HSE06, which gave the state that counts, whose gain on relaxing is from there.", "With r²SCAN, VASP also relaxed the states that are stable or nearly so in a larger supercell, of 117 atoms whose images lie 12.8 Å apart, and corrected them likewise. That changed their energies by +0.18 eV at +4, +0.14 eV at +3, +0.07 eV at +2, −0.03 eV at +1 and −0.03 eV at 0. DD-RSH-CAM wasn't run in that cell, and its energies at those charges are given the same changes. A still larger cell might move a level by up to as much again, either way. Any other charge takes the change of the nearest one that was repeated.", "As the Fermi level rises through the gap, the defect's charge goes from +4 to +2, then 0. (+4/+2) lies 3.05 eV above the valence-band top and 10.30 eV below the conduction-band bottom. It takes more than one electron at once (negative U), and there the charge +3 lies 0.50 eV higher. (+2/0) lies 4.25 eV above the valence-band top and 9.09 eV below the conduction-band bottom. It takes more than one electron at once (negative U), and there the charge +1 lies 0.25 eV higher. No negative state was found to be stable in the gap.", "Counting from the valence-band top, the study from r²SCAN's energies, in HSE06's gap of 9.4 eV, has (+4/+2) at 0.42 eV; (+2/+1) at 1.53 eV; (+1/0) at 1.67 eV. That puts (+4/+2) 9.03 eV, (+2/+1) 7.91 eV and (+1/0) 7.78 eV below HSE06's conduction-band bottom.", "At a charge of 0, it has 4 Ca at 2.59 Å and 6 F at 2.83 Å, where F had 4 Ca at 2.35 Å and 6 F at 2.72 Å. At a charge of +2, it has 6 F at 1.78 to 2.79 Å, where F had 4 Ca at 2.35 Å and 6 F at 2.72 Å (of which 4 Ca are now 2.69 to 2.73 Å away), and 2 F atoms have moved 0.9 to 1.0 Å towards the defect's site. At a charge of +4, it has 4 F at 1.57 to 2.11 Å, where F had 4 Ca at 2.35 Å and 6 F at 2.72 Å (of which 4 Ca are now 3.15 to 3.98 Å away and 3 F are now 3.27 to 4.22 Å away), and lies 1.8 Å off the site, and one Ca atom has moved 2.3 Å away from the defect's site.", "The defect's own relaxation in DD-RSH-CAM gained 0.23 eV at +4, 0.21 eV at +3, 0.13 eV at +2, 0.06 eV at +1 and 0.01 eV at 0.", "The following capture's numbers are only for information, and aren't settled, since one of its two states isn't counted as stable. At a charge of +2 the defect can capture an electron from the conduction-band bottom, which frees 8.84 eV. The atoms then move, by 4.5 amu^½ Å in mass-weighted distance, and give 4.95 eV to phonons, so the emission peaks at 3.90 eV. Of that relaxation, 0.66 eV is the correction for the cell's size, mostly for the ions' polarisation beyond it. The motion and its forces are only those within the cell. By the forces that set off that motion, the phonons' mean energy is 68 meV, and so the Huang–Rhys factor is 73. That makes the band 1.36 eV wide at half its height in the cold, and 1.47 eV at 300 K. The two states' parabolas cross 0.77 eV up, which is the classical barrier to capture without light. Any error in DD-RSH-CAM's gap passes into these energies. This capture is at the level (+2/+1), 4.50 eV above the valence-band top and 8.84 eV below the conduction-band bottom. That isn't among the levels above, since the state at a charge of +1 misses being stable by 0.25 eV where it comes nearest. In that state, with one unpaired electron and 68% of the atoms' spin on one Cl, it has 6 F at 2.38 to 2.80 Å and 4 Ca at 2.67 Å, where F had 4 Ca at 2.35 Å and 6 F at 2.72 Å.", "In the study in r²SCAN, the last hole at a charge of +4 and +2 is bound hardly more deeply, if at all, than one that traps itself in the perfect crystal, which gains 1.76 eV with its self-interaction avoided. So it may belong or pass to the host, and those charges may not be stable. In our tests on seven alkali halides, DD-RSH-CAM's gap was within 0.45 eV of the measured one in five, and 0.8 and 1.3 eV too wide in the two fluorides. So this gap may be too wide, and levels may lie nearer one edge or both than is given."]}, "run_times": ["HSE06 single point, with a search for lower states, in our DFT code, 2 runs (60 atoms): 194 to 281 s each on 8 vCPUs (AMD EPYC, Intel Xeon).", "HSE06 relaxation, with a search for lower states, in our DFT code, 7 runs (60 atoms): 82 to 1,177 s each on 8 vCPUs (AMD EPYC, Intel Xeon).", "HSE06 band edges of the host in our DFT code (3 atoms): 7 s on 16 vCPUs (AMD EPYC).", "DD-RSH-CAM single point, with a search for lower states, in our DFT code, 2 runs (60 atoms): 270 to 759 s each on 8 vCPUs (AMD EPYC, Intel Xeon).", "DD-RSH-CAM relaxation, with a search for lower states, in our DFT code, 7 runs (60 atoms): 139 to 2,106 s each on 8 vCPUs (AMD EPYC, Intel Xeon).", "DD-RSH-CAM band edges of the host in our DFT code (3 atoms): 8 s on 16 vCPUs (AMD EPYC).", "HSE06 single point of a reference in our DFT code, 2 runs (2 atoms): 5 to 6 s each on 8 vCPUs (AMD EPYC).", "r²SCAN single point, with a search for lower states, in our DFT code, 5 runs (60 atoms): 30 to 85 s each on 8 vCPUs (AMD EPYC, Intel Xeon).", "r²SCAN single point of a reference in our DFT code, 2 runs (2 atoms): 5 s each on 8 vCPUs (AMD EPYC).", "G₀W₀ of the host in our DFT code (3 atoms): 6 s on 16 vCPUs (AMD EPYC).", "G₀W₀ of a doped supercell in our DFT code, 3 runs (60 atoms): 92 to 173 s each on 16 vCPUs (Intel Xeon)."]}